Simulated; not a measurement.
{"formula": "Lu3GaSe2", "space_group": "Immm", "property": "optical response and colour of a metal", "method": {"name": "r²SCAN", "program": "dft", "known_error": "In our tests on 21 metals, its reflectance near 633 nm missed the measured one by 4 percentage points in the median, but by 19 to 28 in copper, TiN and AuAl₂, and in an earlier test by 38 in VN."}, "notes": ["The spectrum is that of independent particles, without local fields or spin–orbit coupling. The free electrons' damping isn't calculated, but taken as 0.1 eV. The transitions between bands are smeared by 0.1 eV, and their lifetimes, which would smooth peaks and dips, are left out.", "A reflectance is a flat surface's at normal incidence, and the colour is that of its mirror reflection in daylight. They and ε are means over polarisations. The film is free-standing and has that mean ε, and the sunlight is AM1.5G. The sphere is far smaller than the wavelength, and a value for a range is a mean over photon energy.", "The lowest plasmon is taken as the first energy at which ε₁ rises through zero with an ε₂ under 2, or under 5 if that zero is sharp. The strongest peak of energy loss can lie far higher. Over 8 eV ε₁ often grazes zero, so the plasmon can be many eV wide, and another zero could have counted. Its energy hasn't been tested against measurement."], "values": {"unscreened_plasma_energy_of_free_electrons_eV": 2.95, "least_unscreened_plasma_energy_over_polarisations_eV": 2.46, "polarisation_of_plasmon_and_onset": "along a", "lowest_plasmon_eV": 16.32, "interband_onset_eV": null, "reflectance_percent": {"450 nm": 34, "550 nm": 36, "633 nm": 39, "650 nm": 40}, "permittivity_at_633_nm": {"ε1": 2.8, "ε2": 11}, "interband_ε2": {"0.5 eV": 19, "0.75 eV": 21, "1 eV": 20, "1.25 eV": 16, "1.5 eV": 13, "2 eV": 10, "3 eV": 8.4, "5 eV": 7.3}, "colour_CIELAB": {"L*": 67, "a*": 3, "b*": 3, "C*": 4}, "sunlight_absorbed_by_an_opaque_piece_percent": 57, "daylight_through_a_10_nm_film_percent": 42, "width_of_hyperbolic_range_eV": 0.0, "absorption_of_a_small_sphere_in_water_um2_per_um3": {"400 to 700 nm": 18, "700 to 1350 nm": 8.0}, "mean_interband_ε2_from_800_to_2500_nm": 18}, "structure": {"cell": {"a": 3.915, "b": 5.674, "c": 12.364}, "sites": [["Lu", "2a", 0, 0, 0], ["Lu", "4i", 0, 0, 0.3392], ["Ga", "2d", 0.5, 0, 0.5], ["Se", "4j", 0.5, 0, 0.1707]], "relaxed_in": "r²SCAN", "starting_structure": "a guess, made by putting other elements into another crystal's structure, and relaxing or resizing it with learned potentials"}, "ground_state": {"method": "r²SCAN", "program": "dft", "energy_above_hull_meV_per_atom": 0, "magnetic_order": "none"}, "notes_on_the_results": {"notes": ["The free electrons' plasma energy is 2.95 eV (3.4 along a, 3.0 along b and 2.5 along c). The plasmon is given for light polarised along a, where the crystal conducts best. That polarisation's ε₁ first rises through zero at 1.81 eV, but with an ε₂ of 9.2 that is too damped to count as a plasmon. The lowest zero that is sharp, or has little loss, is the plasmon at 16.32 eV.", "Up to 8 eV, the mean ε₂ of the transitions between bands has local peaks of 21 at 0.7 eV and 7.4 at 6.6 eV. For light polarised along a, the ε₂ of the transitions between bands is already over 1 at 0.3 eV, the lowest energy that is looked at, so no onset is given. A clear window, in which it stays under 1 just above the plasmon, is looked for only where the plasmon lies under 5 eV.", "At 633 nm, depending on the polarisation, it reflects 37% along a, 38% along b and 43% along c, a contrast of 6 points.", "The absorption of a small sphere of it in water has no strong, clear peak between 0.5 and 5 eV, but rises to 50 μm² per μm³ by 5 eV. The sphere's plasmon needs ε₁ near −3.5 and a small ε₂.", "From 0.46 eV to 1.80 eV, ε₁ is negative for one polarisation and positive for another, and that is the widest of several such stretches. But to count as hyperbolic it has to be larger in size than ε₂ in both, and no such range is 0.05 eV wide. Within that stretch it comes nearest at 1.28 eV, where ε is −5.3 + 17i along a, 3.2 + 15i along b and 6.6 + 15i along c."]}, "run_times": {"this_property": ["r²SCAN single point with independent-particle optics (6 atoms, 480 k-points, 240-point k-mesh for the optics, 117 bands, k·p interpolation between the k-points): 40 s on 4 vCPUs (AMD EPYC)."]}}